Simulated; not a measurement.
{"property": "local vibrational modes of a defect", "host": "bulk hexagonal BN", "formula": "BN", "defect": "an interstitial H", "symbol": "H_i", "charge": "-1", "space_group_of_the_host": "P6_3/mmc", "series": ["Local modes of an interstitial atom in bulk hexagonal BN", "Local modes of H_i in bulk hexagonal BN, by charge", "Local modes of H_i(-1) across hosts"], "method": "Every value is calculated by DFT, and not measured, in the plane-wave PAW program VASP 6.6.1, and is in the meta-GGA r²SCAN unless it's under another method's name. The cell has 96 sites, on the measured lattice (Wyckoff, Crystal Structures, volume 1, 1963), with one mean-value k-point, a cutoff of 500 eV and the PAW files B_GW, H_GW and N_GW_new. Its charge has a uniform background, and its forces no correction for that. Each run began with a rough one in PBEsol, from neutral atoms, whose mismatch in charge can set off a BRMIX warning there. The form and spin that it starts from were the lowest at this charge in HSE06, in a search of many sites, shapes and spins in our DFT code, on an earlier build, in which this charge is stable for some Fermi levels. That leaves out states whose carrier spreads into the host's bands. Such a search misses a lower form in about 4% of cases. r²SCAN relaxed that start, and moved the light atom (H#1) by ±0.02 Å along three axes. The other force constants began as the perfect supercell's in r²SCAN, with guessed springs for new bonds. Those that a local mode needs were then calculated, by further moves along it, until at least 95% of it lay along calculated moves. That analysis is by our own code. To compare methods, the screened hybrid HSE06 and the GGAs PBEsol and RPBE were each set to relax the defect in that cell, and to move it there along the highest of those modes, up to three (only the highest of a degenerate set), allowing for a small change in their shape. As a check, r²SCAN did the same in a larger cell, of 168 sites. All keep that one lattice. Each method's own would change its values. A stretch's anharmonic levels solve Schrödinger's equation on r²SCAN's curve along that mode alone. That leaves out its coupling to bends, rotation and the neighbours' own motion, which matters most for H between two atoms or in a strong hydrogen bond. There is no dispersion term, spin–orbit coupling, temperature or zero-point expansion of the lattice.", "lab_check": "For modes of H, r²SCAN passed a check against 43 measured lines, mostly stretches, in Si, Ge, III–V and II–VI compounds and oxides. Taking the anharmonic fundamental where one is given, it was 3.3% off on average and 12% at worst, and its changes between defects in one host were 15% off, with the right sign in all 61 that were over 3%. Ten of those stretches have only a harmonic value, which was 5% too high on average. With the same anharmonic shifts, HSE06 was about 4% off (mostly too high), PBEsol 6% (mostly too low) and RPBE 3%. Over both H and heavier atoms, 45 isotope shifts were 4.6% off. Most of the measured lines were read in abstracts, reviews and tables, and no mode in a gap of the host's bands was among them.", "known_error": "In 95 defects in oxides, nitrides and other crystals with wide gaps, a cell of about twice this size changed local modes by 0.5% on average and 2.6% at most, but for one that relaxed otherwise. A 2×2×2 k-mesh changed those of about 120 defects by 0.2% on average and 3% at most. Harder PAW files at 950 eV changed 115 defects' modes by 0.5% on average and 7% at most. Moving every atom changed three defects' by at most 0.2%. A mode near a band's edge can count as local in one cell and not in another, and one can be missed if it's weakly localised, above all in a gap, or if it lies mostly on a displaced neighbour. Under 1,000 cm⁻¹ HSE06's values, which come from its forces, are now and then rough. ", "definitions": "A local mode here lies outside the perfect crystal's phonon bands (over 1% above their top, or in a gap and 2.5% clear of them), and has at least 30% of its kinetic energy on the light atoms and their neighbours. The defect's other atoms may have modes of their own, which are given apart, and only where they were calculated and lie over 2% above the bands. The point group is that of the atoms within about 3 Å of the defect, to 0.05 Å. Modes that it makes degenerate are given as one, at their mean, since the cell's shape and its k-points can split them, and can lower the point group too. Wavenumbers are harmonic unless they're called anharmonic, and are for each element's commonest isotope. Whether a mode shows in infrared absorption or Raman scattering isn't calculated. A light atom's force constants and own wavenumbers are with every other atom held, along its three principal axes, and aren't lines of a spectrum. Its quartiles are those of the wavenumbers among which its kinetic energy along that axis is shared once all atoms move. Inside the host's bands these are rough, since they rest mostly on the perfect crystal's force constants, and are no sharp lines. A small v is a vacancy.", "structure_in_r²SCAN": {"shape": "One H lies between the sites, with 1 B at 1.21 Å.", "point_group": "C3v", "atoms_Å": {"H#1": "0.000 0.000 0.000", "B#2": "-0.001 0.004 1.206"}, "largest_force_left_eV/Å": 0.007}, "electrons_in_r²SCAN": {"net_spin_μB": 0, "least_gap_within_one_spin_at_the_k_point_eV": 3.74, "energies_of_other_net_spins_above_it_unrelaxed_eV": {"2 μB": 4.05}}, "top_of_the_host's_phonon_bands_in_r²SCAN": "1541 cm⁻¹, from the force constants of a perfect cell of 168 sites. Those lack the long-range field of the longest longitudinal optical waves, which may lie higher, or in a gap. Without that field a gap among the optical bands can also close, and a mode in it then isn't listed.", "local_modes": [{"r²SCAN_wavenumber_cm⁻¹": 2554, "degeneracy": 1, "lies": "66% above the host's phonon bands", "motion": "It mainly stretches B#2–H#1.", "shares_of_its_kinetic_energy": {"H#1": 0.94, "B#2": 0.06}, "moves_for_a_longest_of_1": {"H#1": "0.00 0.00 -1.00", "B#2": "0.00 0.00 0.07"}, "changes_of_bonds_with_those_moves": {"H#1–B#2": 1.07}, "direction_of_H#1's_move": "0° from the c axis", "isotopes_in_r²SCAN": [{"change": "D in place of H at H#1", "wavenumber_cm⁻¹": 1862, "shift_cm⁻¹": -691.2, "ratio_of_H's_to_D's": 1.371}, {"change": "¹⁰B in place of ¹¹B at B#2", "wavenumber_cm⁻¹": 2561, "shift_cm⁻¹": 7.1}], "anharmonic_in_r²SCAN": {"fundamental_cm⁻¹": 2501, "change_from_the_harmonic_%": -2.0, "first_overtone_cm⁻¹": 4956, "fundamental_with_D_cm⁻¹": 1834, "ratio_of_H's_to_D's": 1.364, "change_in_B#2–H#1_in_Å_and_energy_in_eV": ["-0.304 1.735", "-0.152 0.326", "0.000 0.000", "0.152 0.207", "0.304 0.691", "0.455 1.335"], "notes": ["Of the terms that are left out, the neighbours' giving way to its mean pull would by itself lower it by roughly 2%."]}, "by_method_cm⁻¹": {"r²SCAN": 2554, "HSE06": 2594, "PBEsol": 2464, "RPBE": 2550, "r²SCAN in the larger cell": 2546}, "methods'_range_as_%_of_their_mean": 5.1}], "light_atoms_in_r²SCAN": [{"atom": "H#1", "neighbours_Å": {"B#2": 1.206}, "principal_axes": [{"axis": "0.00 0.00 1.00", "force_constant_eV/Å²": 22.9, "own_wavenumber_cm⁻¹": 2484, "quartiles_cm⁻¹": [2550, 2550, 2550]}, {"axis": "0.64 0.77 0.00", "force_constant_eV/Å²": 4.07, "own_wavenumber_cm⁻¹": 1048, "quartiles_cm⁻¹": [990, 1070, 1110]}, {"axis": "0.77 -0.64 0.00", "force_constant_eV/Å²": 4.05, "own_wavenumber_cm⁻¹": 1046, "quartiles_cm⁻¹": [980, 1070, 1110]}], "harmonic_zero_point_energy_saved_by_D_meV": 80}], "bonds_by_method_Å": {"H#1–B#2": {"r²SCAN": 1.206, "HSE06": 1.204, "PBEsol": 1.223, "RPBE": 1.208, "r²SCAN in the larger cell": 1.207}}, "host_crystal": {"primitive_cell_Å": ["2.5040 0.0000 0.0000", "-1.2520 2.1685 0.0000", "0.0000 0.0000 6.6610"], "supercell_matrices": {"96 sites": [[3, 0, 1], [-3, 0, 1], [-2, -4, -1]]}}, "run_times": ["r²SCAN relaxation, force constants and local modes, in VASP, in the small cell (97 atoms): 1,181 s on 16 vCPUs (AMD EPYC).", "HSE06 relaxation and displacements, in VASP, in the small cell (97 atoms): 1,513 s on 16 vCPUs (AMD EPYC).", "PBEsol relaxation and displacements, in VASP, in the small cell (97 atoms): 241 s on 16 vCPUs (AMD EPYC).", "RPBE relaxation and displacements, in VASP, in the small cell (97 atoms): 194 s on 16 vCPUs (Intel Xeon).", "r²SCAN relaxation and displacements, in VASP, in the main cell (169 atoms): 1,421 s on 16 vCPUs (AMD EPYC).", "r²SCAN single point at another spin, in VASP, in the small cell (97 atoms): 86 s on 16 vCPUs (AMD EPYC)."]}